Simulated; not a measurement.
{"series": "The residual resistivity of carbides with F on sites of C, about 3 for each 100 of all the crystal's sites", "what_changes": "the host", "about": "These values are gathered from the members' own records, and the series may have further members that aren't given here. A pair of members is compared in the methods that have both. The methods disagree on it if two put it in opposite orders, each by more than any stated margin, and it's otherwise too close to tell if one is within that margin. Signs are counted likewise. A percentage is null where the mean size is within the margin. Agreement between methods doesn't show that they're right.", "quantities": [{"quantity": "the residual resistivity, in µΩ·cm", "methods_and_checks": ["The Kubo–Greenwood formula on plane-wave DFT in VASP, with our own extrapolation from an added scattering rate η to none, in three random supercells of about 200 sites, with their atoms at rest after relaxations by a learned potential and then PBEsol. The cells' scatter leaves a value unsure by several per cent or more, in all the methods alike, so close members' order is unsure. We didn't calculate whether a crystal would hold so much disorder. We compared about 680 of our results with about 3 defects for each 100 sites, in PBEsol, with the dilute limit by another method and program, which they needn't match exactly. In hosts with ample carriers, about 530 defects with no spin gave a median of 0.99 times that limit, with four fifths between 0.78 and 1.22 times, and all between 0.3 and 2.5. Another 70 weak scatterers, whose limit is under 5 µΩ·cm, gave 0.8 to 2.3 times, and 34 that were run with spin 0.2 to 1.9. In semimetals and other hosts with few carriers, 46 gave 0.1 to 3.3 times. That leaves out the cases that we call unresolved and ten whose guests lay in another place, and no larger amount was compared. The functionals share these errors, so their spread is no bound on them. This method narrowly passed its lab check on crystals. r²SCAN (or PBEsol, for three with moments) was off by a factor of 1.32 on average, where our limit for passing is 1.35, against the measured residual resistivities of 21 crystals with 2 to 26% of vacancies or solutes. It gave 0.6 to 1.3 times the measured value, but 3.5 times for one nitride whose perfect crystal is unstable. It put in the right order all ten pairs that differ only in amount, and whose measured values differ by over 20%. None had interstitials or exchanged atoms, and none was of NiAl, TiN, Ru, Mo, Rh or Ir."], "members": [{"member": "TaC (rock salt), with 2.9 for each 100 of all its sites, which is 6% of its C sites", "r²SCAN": 51.4, "PBEsol": 52.2, "LDA": 52.0}, {"member": "WC (WC type), with 2.9 for each 100 of all its sites, which is 6% of its C sites", "note": "In r²SCAN, PBEsol and LDA the cells differ so much that the value is over 15% unsure. In r²SCAN, PBEsol and LDA a higher range of η moves the value by over 20%.", "r²SCAN": 41.9, "PBEsol": 41.1, "LDA": 40.4}], "agreement": {"margin": 2.0, "all methods": {"on_each_member's_sign": {"agree": 2, "disagree": 0}, "on_each_pair's_order": {"agree": 1, "disagree": 0}}, "PBEsol against r²SCAN": {"on_each_member's_sign": {"agree": 2, "disagree": 0}, "on_each_pair's_order": {"agree": 1, "disagree": 0}, "mean_difference": 0.0, "mean_absolute_difference_as_percent_of_the_mean_size": 1.7, "mean_absolute_difference_in_changes_between_members_as_percent_of_their_mean_size": 16.8}, "LDA against r²SCAN": {"on_each_member's_sign": {"agree": 2, "disagree": 0}, "on_each_pair's_order": {"agree": 1, "disagree": 0}, "mean_difference": -0.45, "mean_absolute_difference_as_percent_of_the_mean_size": 2.3, "mean_absolute_difference_in_changes_between_members_as_percent_of_their_mean_size": 22.1}}}]}